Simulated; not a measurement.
{"formula": "Sc2ZrFe", "space_group": "Cmcm", "property": "orbital make-up of the electronic states", "method": {"name": "r²SCAN, with Löwdin's projections of the states", "program": "our DFT code", "known_error": "In our tests on 61 crystals, our DFT code and VASP agreed within 0.05 eV on a centre and 1 point on a share nine times in ten, but another choice of orbitals often changes a share by 10 to 60% of itself, and typically moves a centre by 0.1 eV, or by 0.3 for an early metal's d and 0.7 for a metal's p."}, "notes": ["Our DFT code projects the states on free atoms' orbitals, made orthogonal by Löwdin's method, and our own script averages over energy, so counts and shares are approximate.", "A shell's centre is the mean energy of the middle 80% of its filled states, over all its element's atoms, and its marks are the means around their 10% and 90% points. Its count includes its share of the bonds, so a formally empty shell has one too.", "Energies are from the Fermi level, and states are counted down to −12 eV, or −17 for Sc 3d and Zr 4d. A shell may have gaps between its marks, so its centre is a mean and needn't be a level. Weight in a distant band can pull a mark far out, and the centre too.", "Densities of states are of both spins, and are converged to about 5%, except beside narrow peaks and in dips. Those at the Fermi level are averaged over about 0.1 eV, so beside a steep edge they take in its tail.", "The rest of the states lies in shells that aren't named, such as most elements' outer s, or in no orbital, as between the atoms. Most metals' empty p shells aren't projected on, so their neighbours' counts and shares take in part of that weight.", "The d shell of Sc is wide enough to take in part of the neighbours' states, so its weight in the filled states and at the Fermi level can be too high.", "The remaining notes are on the crystal's structure and ground state.", "r²SCAN puts the magnetic metals Cr, Fe and Co too low in energy beside many of their compounds, so one that has been made can seem unstable, most of all where that element is among its competing phases.", "r²SCAN can give a metal moments that are too large, or that the real one lacks, and can choose the wrong order."], "values": {"filled_shells": {"Sc 3d": {"electrons_per_atom": 1.8, "centre_eV": -1.28, "lower_mark_eV": -2.8, "upper_mark_eV": -0.3}, "Zr 4d": {"electrons_per_atom": 3.2, "centre_eV": -1.41, "lower_mark_eV": -2.9, "upper_mark_eV": -0.3}, "Fe 3d": {"electrons_per_atom": 6.9, "centre_eV": -2.05, "lower_mark_eV": -3.0, "upper_mark_eV": -0.7}}, "states_at_the_fermi_level_per_eV_per_atom": 0.75, "mean_states_per_eV_per_atom_in_ranges_from_the_fermi_level": {"−1.5 to 0 eV": 1.15, "−0.3 to 0 eV": 0.95, "0 to 0.3 eV": 0.82, "0 to 1.5 eV": 1.16}, "shares_at_the_fermi_level_percent": {"Sc 3d": 36, "Zr 4d": 32, "Fe 3d": 12, "the rest": 21}, "states_at_the_fermi_level_per_eV_per_atom_of_its_element": {"Sc 3d": 0.54, "Zr 4d": 0.95, "Fe 3d": 0.35}}, "structure": {"cell": {"a": 3.442, "b": 11.131, "c": 8.571}, "sites": [["Sc", "8f", 0, 0.1391, 0.0634], ["Zr", "4c", 0, 0.4335, 0.25], ["Fe", "4c", 0, 0.761, 0.25]], "relaxed_in": "r²SCAN", "starting_structure": "a calculated one from the Alexandria database"}, "ground_state": {"method": "r²SCAN", "program": "our DFT code", "energy_above_hull_meV_per_atom": 96, "magnetic_order": "antiferromagnetic"}, "notes_on_the_results": {"notes": ["Within 1.5 eV of the Fermi level the density of states, per eV and atom and averaged over about 0.1 eV, is highest (1.56) at −0.35 eV. Within 1.5 eV of the Fermi level it is lowest (0.73) at +0.05 eV."]}, "run_times": {"this_property": ["Our DFT code, r²SCAN single point with density of states (8 atoms, 484 k-points, 3,200-point k-mesh for the density of states, spin-polarised): 2.9 min on 16 vCPUs (AMD EPYC)."]}}